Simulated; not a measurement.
{"material": "amorphous Ti₀.₉Sr₀.₁O₁.₉ on GaN", "family": "amorphous insulators on GaN and silicon carbide", "design": {"channel": "GaN", "host": "Ti", "guest": "Sr", "share": 0.1, "nitrogen": 0}, "what": "one cell of amorphous Ti₀.₉Sr₀.₁O₁.₉", "formula": "Sr4Ti32O68", "method": "Quenched from the melt with the learned potential PET-MAD, which also gave the vibrations, and relaxed with its cell in r²SCAN (our DFT code). The gap with vibrations is from one snapshot, so its difference from the gap at rest is noisy. A gap is at Γ. It passes over one filled level for every 20 anions, and up to as many empty ones that are spread over fewer than ten atoms. The number of empty levels that are passed over is 0 in r²SCAN, 0 in HSE06, and in dielectric-dependent PBE0 0 at rest and 2 in the snapshot. So those four gaps may not all end on the same level. With no empty level passed over in each, and the same filled ones, the gaps would be 3.22, 4.40, 4.86 and 4.58 eV. Our DFT code is version 0.2.0, and VASP is version 6.6.1, in our patched build r10. PET-MAD gives forces in two ways, as the gradient of its energy and by a quicker direct prediction, which needn't agree with it. This cell was quenched with the gradient, and the glasses in the method's own check against measurements with the direct forces. The optical permittivity is from r²SCAN in VASP.", "check_against_measurements": {"summary": "Barriers for holes were compared with 18 photoemission values from three groups, mostly of simple oxides on GaN. A change of insulator within one group's values was 0.63 eV off, against 1.03 eV for predicting no change, but among the metal oxides alone it was hardly better than predicting no change. Barriers for electrons failed the same check (1.6 eV off, no better than no change), and oxynitrides, the interface's own dipole and the other properties are unchecked.", "properties": {"barrier for holes": {"bar": "missed, with an error in a change of 0.63 eV, where 0.5 was allowed and predicting no change gives 1.03", "least_change_taken_as_resolved": "0.65 eV"}}, "failed": {"barrier for electrons": "an error in a change of 1.63 eV, against a bar of 0.50 and 1.60 for predicting no change"}}, "known_limit": "Against 12 measured cases on GaN and SiC, ten of this method's conduction edges were within about 0.8 eV, as often high as low. MgO's was about 3 eV too low, and that of an oxide of Al and Ti 1.5 eV too high. So a change in the barrier for electrons between insulators was no better than predicting none.", "caveats": ["By our own rule, a cell is partly crystallised if its cations' strongest Bragg peak is over half a perfect crystal's. Glassy ones have 0.15 to 0.4 of it, and some lie between.", "The hybrid's gaps of these glasses can miss those of real films by about 2 eV either way. Silica's is 9.9 eV against a measured 8.9 (Afanas'ev and Stesmans, 2000), and MgO's barriers on GaN are 2.3 eV for holes and 0.1 for electrons, against a measured 1.2 and 2.8 (Supardan and colleagues, 2019)."], "quench_ps": 14.4, "partly_crystallised": false, "density_g_cm3": 3.549, "optical_permittivity_zz": 4.583, "gap_ev": {"r2scan": 3.218, "hse06": 4.399, "dielectric_dependent_pbe0": 4.86, "dielectric_dependent_pbe0_with_vibrations": null}, "cations": {"Sr": {"anions_around": 7.25, "median_bond_angstrom": 2.597}, "Ti": {"anions_around": 5.312, "median_bond_angstrom": 1.921}}, "largest_force_left_ev_angstrom": 0.028, "structure_from_learned_potential": {"lattice_angstrom": [[11.164, 0.0, 0.0], [0.0, 11.164, 0.0], [0.0, 0.0, 11.164]], "sites_fractional": [["O", 0.3801, 0.7868, 0.4043], ["Ti", 0.6384, 0.9592, 0.3471], ["Ti", 0.518, 0.336, 0.7814], ["O", 0.851, 0.1914, 0.268], ["Ti", 0.4721, 0.1977, 0.1051], ["O", 0.4045, 0.0254, 0.096], ["O", 0.7131, 0.4006, 0.2289], ["Ti", 0.126, 0.2978, 0.5798], ["O", 0.8663, 0.8989, 0.7825], ["O", 0.8819, 0.0155, 0.0933], ["Ti", 0.232, 0.9772, 0.6763], ["O", 0.6461, 0.9522, 0.728], ["O", 0.9606, 0.4767, 0.3284], ["O", 0.6135, 0.3713, 0.9039], ["Ti", 0.3139, 0.6511, 0.3435], ["Ti", 0.1253, 0.0996, 0.417], ["O", 0.628, 0.832, 0.4481], ["O", 0.8136, 0.9203, 0.3062], ["Ti", 0.9167, 0.0488, 0.2524], ["O", 0.8351, 0.6835, 0.378], ["O", 0.4229, 0.2393, 0.9376], ["Ti", 0.7293, 0.4827, 0.0834], ["O", 0.1442, 0.2785, 0.7572], ["O", 0.0681, 0.6231, 0.0505], ["O", 0.5028, 0.4647, 0.64], ["O", 0.8568, 0.8366, 0.5368], ["O", 0.9143, 0.3405, 0.756], ["O", 0.6636, 0.857, 0.9527], ["O", 0.0639, 0.446, 0.5591], ["O", 0.1947, 0.3654, 0.9682], ["Ti", 0.9876, 0.6603, 0.9036], ["Ti", 0.503, 0.0198, 0.7427], ["Ti", 0.4514, 0.5288, 0.1138], ["O", 0.0176, 0.053, 0.8794], ["O", 0.4834, 0.0162, 0.3843], ["O", 0.8135, 0.585, 0.1704], ["O", 0.3524, 0.4036, 0.8002], ["Ti", 0.9389, 0.8165, 0.3964], ["O", 0.5956, 0.5769, 0.0608], ["Ti", 0.6527, 0.4122, 0.5409], ["O", 0.5221, 0.184, 0.7279], ["O", 0.0464, 0.7261, 0.7488], ["O", 0.5737, 0.2018, 0.2372], ["O", 0.6024, 0.1109, 0.0269], ["O", 0.2108, 0.9104, 0.0755], ["Ti", 0.342, 0.4864, 0.6353], ["Sr", 0.8018, 0.7978, 0.1144], ["O", 0.302, 0.0879, 0.7877], ["Ti", 0.7262, 0.7272, 0.5192], ["Ti", 0.2931, 0.979, 0.9391], ["Ti", 0.2415, 0.0542, 0.1775], ["O", 0.435, 0.567, 0.2755], ["Ti", 0.7997, 0.5129, 0.3337], ["Ti", 0.5593, 0.9617, 0.0376], ["O", 0.8304, 0.6851, 0.8995], ["Ti", 0.6956, 0.2429, 0.3416], ["O", 0.6102, 0.9123, 0.1894], ["O", 0.6806, 0.5628, 0.4689], ["Ti", 0.1147, 0.767, 0.1197], ["Ti", 0.731, 0.816, 0.8062], ["O", 0.2357, 0.7155, 0.2207], ["O", 0.0186, 0.8167, 0.9666], ["O", 0.0708, 0.5133, 0.8516], ["O", 0.2559, 0.5969, 0.7398], ["Ti", 0.2723, 0.2328, 0.8843], ["Ti", 0.1597, 0.6924, 0.626], ["O", 0.9861, 0.2607, 0.9985], ["O", 0.2487, 0.9894, 0.3278], ["Sr", 0.0858, 0.3345, 0.1879], ["O", 0.1629, 0.2591, 0.4008], ["O", 0.0835, 0.1079, 0.2272], ["Ti", 0.0291, 0.9008, 0.8165], ["Ti", 0.0834, 0.5324, 0.4207], ["O", 0.0047, 0.8056, 0.2295], ["Sr", 0.3748, 0.3327, 0.3556], ["Ti", 0.3656, 0.9406, 0.4529], ["Ti", 0.7691, 0.3284, 0.8398], ["O", 0.3163, 0.2007, 0.1946], ["O", 0.4159, 0.9537, 0.6226], ["O", 0.6853, 0.3473, 0.6924], ["O", 0.0636, 0.694, 0.4705], ["Ti", 0.9085, 0.1201, 0.9698], ["O", 0.5683, 0.3148, 0.4489], ["O", 0.4527, 0.9438, 0.8904], ["Ti", 0.0327, 0.3526, 0.8611], ["O", 0.2185, 0.1239, 0.9945], ["O", 0.237, 0.8223, 0.5987], ["O", 0.2022, 0.4978, 0.3194], ["O", 0.2708, 0.591, 0.5156], ["Sr", 0.8516, 0.0497, 0.6103], ["O", 0.2108, 0.8864, 0.8325], ["O", 0.6951, 0.714, 0.679], ["O", 0.0713, 0.9724, 0.669], ["O", 0.8293, 0.4282, 0.9629], ["O", 0.9974, 0.9875, 0.4046], ["O", 0.4555, 0.3733, 0.1271], ["O", 0.786, 0.1695, 0.8711], ["Ti", 0.2466, 0.5069, 0.8905], ["O", 0.7833, 0.3663, 0.4422], ["O", 0.7042, 0.0988, 0.4243], ["O", 0.2452, 0.0637, 0.5304], ["O", 0.0287, 0.1729, 0.5485], ["O", 0.2928, 0.3481, 0.5716], ["O", 0.3354, 0.5769, 0.0015]]}, "structure_after_r2scan": {"lattice_angstrom": [[11.501, 0.501, 0.301], [0.501, 11.104, 0.217], [0.301, 0.217, 10.915]], "sites_fractional": [["O", 0.3804, 0.774, 0.3788], ["Ti", 0.6396, 0.9578, 0.353], ["Ti", 0.5044, 0.3235, 0.7819], ["O", 0.8459, 0.1916, 0.2645], ["Ti", 0.4696, 0.2305, 0.101], ["O", 0.3888, 0.9556, 0.0972], ["O", 0.7065, 0.4124, 0.2375], ["Ti", 0.1254, 0.3077, 0.5654], ["O", 0.8732, 0.9208, 0.7929], ["O", 0.9135, 0.0172, 0.1004], ["Ti", 0.2392, 0.9811, 0.676], ["O", 0.6554, 0.9546, 0.7161], ["O", 0.9537, 0.4588, 0.314], ["O", 0.5861, 0.3604, 0.9087], ["Ti", 0.3044, 0.6359, 0.3377], ["Ti", 0.1255, 0.1049, 0.4206], ["O", 0.6444, 0.8227, 0.4529], ["O", 0.8367, 0.9152, 0.3069], ["Ti", 0.9296, 0.0538, 0.2595], ["O", 0.8753, 0.6551, 0.4124], ["O", 0.415, 0.2328, 0.9294], ["Ti", 0.703, 0.5161, 0.1034], ["O", 0.1386, 0.2793, 0.7455], ["O", 0.1231, 0.6163, 0.0045], ["O", 0.4946, 0.4554, 0.643], ["O", 0.8562, 0.8402, 0.5439], ["O", 0.8965, 0.3375, 0.7717], ["O", 0.6701, 0.8571, 0.9537], ["O", 0.0522, 0.4567, 0.547], ["O", 0.1859, 0.3641, 0.9642], ["Ti", 0.9997, 0.6698, 0.8825], ["Ti", 0.5044, 0.013, 0.7302], ["Ti", 0.4159, 0.5538, 0.1129], ["O", 0.0145, 0.0774, 0.8761], ["O", 0.4821, 0.0038, 0.3857], ["O", 0.7841, 0.6107, 0.1921], ["O", 0.3366, 0.3852, 0.7876], ["Ti", 0.948, 0.8281, 0.4079], ["O", 0.5607, 0.5978, 0.0788], ["Ti", 0.65, 0.4076, 0.548], ["O", 0.5102, 0.178, 0.7071], ["O", 0.0534, 0.7479, 0.7402], ["O", 0.5741, 0.2216, 0.2325], ["O", 0.5727, 0.1009, 0.0319], ["O", 0.1912, 0.9119, 0.0826], ["Ti", 0.3363, 0.4773, 0.6307], ["Sr", 0.8264, 0.8146, 0.1084], ["O", 0.3036, 0.0857, 0.7853], ["Ti", 0.7441, 0.7173, 0.5318], ["Ti", 0.3004, 0.9719, 0.9375], ["Ti", 0.2507, 0.0392, 0.1753], ["O", 0.4203, 0.5374, 0.2942], ["Ti", 0.7993, 0.5073, 0.3416], ["Ti", 0.5513, 0.9499, 0.0462], ["O", 0.8469, 0.6973, 0.9008], ["Ti", 0.688, 0.2491, 0.3361], ["O", 0.629, 0.9141, 0.1936], ["O", 0.6896, 0.563, 0.4821], ["Ti", 0.1353, 0.7602, 0.105], ["Ti", 0.746, 0.8279, 0.8064], ["O", 0.2815, 0.6802, 0.1673], ["O", 0.0226, 0.8161, 0.9712], ["O", 0.0443, 0.5114, 0.8344], ["O", 0.2412, 0.5905, 0.7351], ["Ti", 0.2702, 0.2361, 0.8746], ["Ti", 0.1711, 0.7053, 0.6128], ["O", 0.9819, 0.2827, 0.0109], ["O", 0.2498, 0.9815, 0.3356], ["Sr", 0.1098, 0.3418, 0.1857], ["O", 0.1738, 0.2588, 0.3933], ["O", 0.09, 0.1144, 0.2378], ["Ti", 0.0305, 0.9219, 0.8227], ["Ti", 0.0378, 0.5566, 0.4095], ["O", 0.0337, 0.7687, 0.2319], ["Sr", 0.3979, 0.2222, 0.4062], ["Ti", 0.3654, 0.9134, 0.4496], ["Ti", 0.7468, 0.3381, 0.8595], ["O", 0.3417, 0.1753, 0.1896], ["O", 0.42, 0.942, 0.6208], ["O", 0.68, 0.3314, 0.6982], ["O", 0.0752, 0.7127, 0.4781], ["Ti", 0.9144, 0.1438, 0.9886], ["O", 0.5708, 0.3177, 0.453], ["O", 0.4605, 0.9417, 0.8831], ["Ti", 0.0225, 0.3525, 0.8522], ["O", 0.2281, 0.1194, 0.0008], ["O", 0.2505, 0.8337, 0.5815], ["O", 0.1694, 0.5337, 0.3203], ["O", 0.282, 0.5995, 0.516], ["Sr", 0.8496, 0.0647, 0.6063], ["O", 0.2149, 0.8893, 0.8362], ["O", 0.717, 0.7101, 0.6943], ["O", 0.0816, 0.9838, 0.6696], ["O", 0.7803, 0.4499, 0.9708], ["O", 0.0042, 0.9847, 0.4139], ["O", 0.422, 0.3905, 0.117], ["O", 0.7758, 0.1853, 0.9211], ["Ti", 0.2276, 0.5163, 0.8966], ["O", 0.7792, 0.3538, 0.4451], ["O", 0.6957, 0.0943, 0.4192], ["O", 0.2529, 0.0773, 0.53], ["O", 0.0268, 0.1863, 0.5402], ["O", 0.2852, 0.3508, 0.5588], ["O", 0.3496, 0.5685, 0.9598]]}, "notes_on_the_results": {"why_null": "Values of dielectric_dependent_pbe0_with_vibrations that aren't known to be sound are left out."}, "run_times": ["r²SCAN and HSE06 on the channel's crystal in our DFT code (4 atoms): 11 s on 16 vCPUs (Intel Xeon).", "melt and quench of the insulator on the channel with PET-MAD, 10 runs (287 atoms): 1,360 to 2,589 s each on 16 vCPUs (AMD EPYC).", "r²SCAN relaxation of the stack in our DFT code, 10 runs (377 atoms): 445 to 1,117 s each on 16 vCPUs (AMD EPYC, Intel Xeon).", "melt, quench and vibrations of the glass with PET-MAD, on its energy's gradient, 6 runs (104 atoms): 3,593 to 3,742 s each on 4 vCPUs (AMD EPYC).", "r²SCAN relaxation of the glass in our DFT code, 6 runs (104 atoms): 168 to 814 s each on 16 vCPUs (AMD EPYC).", "levels of the glass in our DFT code, once with HSE06 and twice with dielectric-dependent PBE0, 6 runs (104 atoms): 226 to 487 s each on 16 vCPUs (AMD EPYC, Intel Xeon)."]}